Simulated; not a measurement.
{"formula": "CuInTe2", "space_group": "I-42d", "property": "sound speeds, the Debye temperature, and rough estimates of the thermal conductivity", "method": {"name": "Christoffel's equation for sound, starting from the crystal as relaxed in r²SCAN+rVV10", "program": "dft", "run_in": "r²SCAN+rVV10", "by_quantity": ["Debye temperature, longitudinal speed of sound, transverse speed of sound: r²SCAN+rVV10, from the elastic constants"], "in_general": "The elastic constants, from strained cells in the ground state's own method, give the speeds and the Debye temperature. Cahill's model gives the conductivity of a glass, and Slack's formula a rough one for the crystal, with no scattering calculated and the anharmonicity guessed from Poisson's ratio. In our test on 51 measured crystals, with r²SCAN's elastic constants, Slack's was typically off by a factor of 2.6, either way. The ground state's own program gives the stresses. Our own scripts fit the elastic constants to them, and apply the published formulas."}, "values": {"longitudinal_sound_speed_of_a_polycrystal_in_km/s": 3.66, "shear_sound_speed_of_a_polycrystal_in_km/s": 1.89, "Debye_mean_of_the_sound_speeds_in_km/s": 2.1, "highest_sound_speed_in_any_direction_in_km/s": 3.91, "lowest_sound_speed_in_any_direction_in_km/s": 1.48, "acoustic_impedance_of_a_polycrystal_in_MRayl": 22.1, "Debye_temperature_from_the_elastic_constants_in_K": 201, "least_lattice_thermal_conductivity_at_300_K_by_Cahill's_model_in_W/(m_K)": 0.42, "lattice_thermal_conductivity_at_300_K_by_Slack's_formula_in_W/(m_K)": 2.0}, "structure": {"cell": {"a": 6.199, "c": 12.415}, "sites": [["Cu", "4a", 0, 0, 0], ["In", "4b", 0, 0, 0.5], ["Te", "8d", 0.2156, 0.25, 0.125]], "relaxed_in": "r²SCAN+rVV10", "starting_structure": "a measured one from the Crystallography Open Database"}, "notes_on_the_results": {"notes": ["Sound, from the elastic constants by the DFT code's r²SCAN+rVV10: in a polycrystal 3.66 km/s lengthwise and 1.89 in shear, from a bulk modulus of 52.1 GPa, a shear modulus of 21.7 GPa and a density of 6.04 g/cm³. Its acoustic impedance is 22.1 MRayl.", "The three waves' speeds in km/s are 3.41, 2.24 and 2.22 along a; 3.39, 2.22 and 2.22 along c. Over all directions they range from 1.48 to 3.91.", "Debye temperature: 201 K, from a mean speed of 2.10 km/s, which is over the single crystal's directions and weights the slowest waves most.", "Cahill's model gives 0.42 W/(m K) at 300 K for the conductivity that its lattice would have as a glass, which is roughly the least that it could have.", "Slack's formula gives 2 W/(m K) at 300 K, for 8 atoms in the primitive cell and a Grüneisen parameter of 1.88, which is only guessed from Poisson's ratio, 0.32. No scattering of phonons was calculated."]}, "run_times": {"this_calculation": ["r²SCAN+rVV10 relaxation in a fixed cell for the elastic constants, 4 runs (8 atoms, 11×11×11 k-mesh): from 3.1 min to 4.5 min (both of those: 5 steps) on 16 vCPUs (Intel Xeon), summing to 16 min."]}}